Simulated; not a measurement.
{"formula": "LaGaO3", "space_group": "I4/mcm", "property": "Seebeck coefficient against doping and temperature", "of": {"carriers": "holes"}, "method": {"name": "Boltzmann equation at a constant relaxation time, on r²SCAN's bands with spin–orbit coupling", "program": "The DFT code and BoltzTraP2 26.3.1", "known_error": "In our only tests with gaps over 1 eV in r²SCAN, on three oxides and TiCoSb, whose gaps reach 2.2 eV, it fell short of all 14 measured coefficients, typically by a third."}, "notes": ["BoltzTraP2 interpolated the bands from 192 k-points that symmetry leaves distinct, and misses further points near the edges by about 2 meV.", "Each mass is that of one parabolic band with as many holes and the same conductivity or Seebeck coefficient.", "The values without an axis are for grains of all orientations side by side.", "While one sign of carrier conducts, the coefficient depends on how the relaxation time changes with energy, and not on its length. The second set of values has scattering in proportion to the density of states, which in doped crystals missed measurements by more, nearly always falling short, and sometimes had the wrong sign.", "Doping only moves the Fermi level in the static crystal's bands, which is crude at 10²¹ per cm³. Phonon drag and polarons are left out, and whether the crystal can be so doped or so heated isn't calculated.", "The remaining notes are on the crystal's structure and ground state.", "The gap in r²SCAN is typically 20 to 30% too narrow, by our tests."], "caution": "Some of these results are doubtful; see the notes after them.", "structure": {"cell": {"a": 5.471, "c": 7.847}, "sites": [["La", "4b", 0, 0.5, 0.25], ["Ga", "4c", 0, 0, 0], ["O", "4a", 0, 0, 0.25], ["O", "8h", 0.1996, 0.6996, 0]], "relaxed_in": "r²SCAN", "starting_structure": "a calculated one from the Open Quantum Materials Database"}, "values": {"net_doping_per_cm3": [1e+18, 1e+19, 1e+20, 1e+21], "seebeck_coefficient_microvolt_per_K": {"300 K": [561, 367, 206, 161], "600 K": [786, 588, 397, 235], "900 K": [870, 672, 475, 286]}, "seebeck_coefficient_with_scattering_by_density_of_states_microvolt_per_K": {"300 K": [467, 272, 99, -9], "600 K": [610, 412, 221, 67], "900 K": [711, 513, 317, 140]}, "seebeck_coefficient_by_axis_microvolt_per_K": {"a": {"300 K": [556, 362, 203, 166], "600 K": [787, 590, 399, 238], "900 K": [874, 676, 479, 290]}, "c": {"300 K": [567, 373, 209, 156], "600 K": [784, 586, 395, 232], "900 K": [865, 667, 470, 280]}}, "conductivity_over_relaxation_time_1e18_per_ohm_m_s": {"300 K": [0.02, 0.2, 1.9, 17], "600 K": [0.015, 0.15, 1.4, 13], "900 K": [0.011, 0.11, 1.1, 10]}, "conductivity_over_relaxation_time_by_axis_1e18_per_ohm_m_s": {"a": {"300 K": [0.017, 0.17, 1.6, 14], "600 K": [0.012, 0.12, 1.2, 11], "900 K": [0.0092, 0.092, 0.92, 8.7]}, "c": {"300 K": [0.027, 0.27, 2.6, 23], "600 K": [0.02, 0.2, 2.0, 18], "900 K": [0.015, 0.15, 1.5, 14]}}, "fermi_level_below_the_valence_band_top_eV": {"300 K": [-0.1, -0.03, 0.04, 0.14], "600 K": [-0.29, -0.17, -0.05, 0.08], "900 K": [-0.53, -0.35, -0.17, 0.01]}, "conductivity_mass_in_electron_masses": {"300 K": [1.4, 1.4, 1.5, 1.7], "600 K": [1.9, 1.9, 1.9, 2.2], "900 K": [2.5, 2.5, 2.5, 2.7]}, "seebeck_mass_in_electron_masses": {"300 K": [1.7, 1.7, 2.2, 6.8], "600 K": [4.8, 4.8, 5.1, 6.5], "900 K": [6.1, 6.2, 6.2, 6.5]}, "highest_power_factor_over_relaxation_time_1e10_W_per_m_K2_s": {"300 K": 44, "600 K": 72, "900 K": 86}, "doping_at_that_power_factor_per_cm3": {"300 K": 1e+21, "600 K": 1e+21, "900 K": 1e+21}, "seebeck_coefficient_at_that_power_factor_microvolt_per_K": {"300 K": 161, "600 K": 235, "900 K": 286}, "gap_of_these_bands_eV": 3.98}, "ground_state": {"method": "r²SCAN", "program": "dft", "energy_above_hull_meV_per_atom": 6, "magnetic_order": "none"}, "notes_on_the_results": {"notes": ["The bands have a gap of 3.98 eV, against a gap of 3.98 eV without spin–orbit coupling. r²SCAN puts empty f bands too low and filled ones too high, so these results would be unreliable if the narrow f bands of La lay near a band edge, which this calculation doesn't tell.", "Within 0.3 eV of their top, the valence bands have maxima at the zone-boundary point k = (0, 0, 1) (one valley), at a point near k = (0.31, 0.31, 0.58) (8 valleys, 0.16 eV lower), at Γ (one valley, shared by 2 bands, 0.20 eV lower) and at Γ (one valley, 0.28 eV lower). Here k is in the reciprocal axes of the conventional cell. Valleys with a barrier of under 15 meV between them count as one.", "The highest power factor is sought among the dopings of 10¹⁷ to 10²¹ per cm³ that give the coefficient the carriers' own sign, and leave the Fermi level within 0.5 eV of the gap. At 300, 600 and 900 K it is still rising at one of those limits.", "The remaining notes are on the crystal's structure and ground state.", "The crystal lies 6 meV per atom above another structure of this formula, a measured one (COD 1526869) in space group Pnma."]}, "run_times": {"this_property": ["r²SCAN+SOC single point with band energies, 2 runs (10 atoms, 75 k-points): 10 s (bands at 40 k-points) and 19 s (bands at 182 k-points) on 16 vCPUs (Intel Xeon).", "r²SCAN+SOC single point with band energies (10 atoms, 75 k-points, bands at 10 k-points): 14 s on 4 vCPUs (Intel Xeon).", "BoltzTraP2, band interpolation and Boltzmann transport (10 atoms, 12 bands, 192 irreducible k-points): 9 s on 4 vCPUs (AMD EPYC).", "BoltzTraP2, band interpolation and search for valleys (10 atoms, 12 bands, 192 irreducible k-points): 3 s on 4 vCPUs (AMD EPYC).", "Together these used 9.5 vCPU-minutes."]}}